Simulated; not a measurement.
{"material": "Pm-3m LaZn(111) on I4/mmm WSi₂(110)", "family": "joints between two conductors", "design": {"substrate": "WSi2", "film": "LaZn", "fit": 1}, "method": "One abrupt interface between two stoichiometric slabs in vacuum, at 0 K, with the film strained to the substrate. Indices are on the axes of each space group's standard setting. Each crystal was relaxed beforehand in r²SCAN+rVV10 in VASP. The learned potential PET-MAD ranked its faces and endings, and with D3 chose the arrangement, and but for magnetic metals and some other magnets set the film's thinning and inner displacements and each slab's far face, which DFT holds as they are. r²SCAN+rVV10 in our DFT code (PAW, 480 eV, dipole correction) relaxed up to 6 Å on each side of the interface, and the same atoms of each slab alone, for up to three pairs of endings. The values are those of the pair with the highest work of separation less the cost of its two cuts, which is the potential's less what the bare slabs gain in DFT.", "check_against_measurements": {"summary": "The works were compared with published values for 30 pairs. The 6 pairs of solid elements, whose values rest on estimated surface energies, were 0.27 J/m² off (root mean square), but the 24 of a metal on a carbide, nitride or boride, mostly measured as liquid drops and then raised by 28% (the median by which the solid metals' calculated surface energies exceed their liquids' measured surface tensions), were 1.3 J/m² too high on average, and their differences hardly beat predicting none (1.15 against 1.26 J/m²). The work functions of 41 faces, nearly all of elements, were 0.31 eV off, and 0.11 eV too low on average. Works between other compounds, and the distance, are unchecked. About a fifth of the library was added after this comparison: most of its magnets, ordered alloys and semimetals, every crystal of over 24 atoms, and those with Pr, Nd or a noble gas.", "properties": {"work of separation": {"bar": "missed, with an error in a change of 1.18 J/m², against a bar of 0.45 and 1.44 for predicting no change", "least_change_taken_as_resolved": "1.45 J/m²"}, "contact potential": {"bar": "missed, with an error in a change of 0.41 eV, against a bar of 0.30 and 0.82 for predicting no change", "least_change_taken_as_resolved": "0.45 eV"}}}, "warnings": ["Nothing tests how far the two crystals would react in time, or whether this interface could be grown. Other faces, endings or oxygen contents can give very different values."], "substrate": {"formula": "WSi2", "space_group": "I4/mmm", "lattice_lengths_A": [3.204, 3.204, 7.795], "face": "(110)", "cells_in_the_ending": 1, "outer_planes_before_relaxing": "WSi₂, WSi₂ at 2.3 Å", "on_the_relaxed_bare_face": "each element's outermost atom lies at a depth of 0.0 Å for Si and 0.1 Å for W", "bare_work_function_eV": 4.33}, "film": {"formula": "LaZn", "space_group": "Pm-3m", "lattice_lengths_A": [3.736, 3.736, 3.736], "face": "(111)", "cells_in_the_ending": 1, "outer_planes_before_relaxing": "Zn, La at 1.1 Å, Zn at 2.2 Å", "on_the_relaxed_bare_face": "each element's outermost atom lies at a depth of 0.0 Å for Zn and 0.6 Å for La", "note": "The lattice lengths are the unstrained crystal's, and the bare levels the strained film's.", "bare_work_function_eV": 3.27}, "fit": "3 cells of LaZn(111) on 4 of WSi₂(110), with [11-2] along [1-11], in 70.6 Å² and 108 atoms; the film is strained by −1.0% and −1.7% in the plane and +1.3% along its normal", "values": {"work_of_separation_J_per_m2": 2.84, "shortest_distance_across_A": 2.44, "contact_potential_eV": -1.06}, "standard_errors": {}, "definitions": {"work_of_separation_J_per_m2": "The energy to part the interface into two relaxed slabs, with the film still strained.", "shortest_distance_across_A": "The shortest distance between an atom of the substrate and one of the film.", "contact_potential_eV": "The film's work function less the substrate's, on the bare faces that join."}, "search": ["the learned potential PET-MAD, with D3's dispersion, relaxed 32 placings of 2 pairs of endings, and has a work of separation of 2.81 J/m² for this one", "WSi₂ ends, before relaxing and in one cell of its face, in WSi₂, WSi₂ at 2.3 Å", "LaZn ends, before relaxing and in one cell of its face, in Zn, La at 1.1 Å, Zn at 2.2 Å"], "other_endings": ["in the same DFT with LaZn ending in La, Zn at 1.1 Å, La at 2.2 Å, which ranks 0.33 J/m² behind: contact potential −1.85 eV and work of separation 2.53 J/m², with a bare work function of 2.48 eV for LaZn and Zn–Si nearest across (its joined cell's furthest atom, of La, moved 1.16 Å)"], "bonding": "shortest distance across 2.44 Å (Zn–Si, the film's atom first); contacts within 1.17 times their covalent radii and 0.7 Å of both atoms' shortest: Zn–Si 8.5 per nm² at 2.44–2.46 Å, Zn–W 9.9 per nm² at 2.89–3.12 Å, La–W 4.2 per nm² at 3.04–3.12 Å, La–Si 1.4 per nm² at 3.15 Å", "structure": {"cell_A": [[9.016, 0.0, 0.0], [-4.463, 7.834, 0.0], [0.0, 0.0, 38.4]], "symbols": "W Si Si W Si Si W Si Si W Si Si W Si Si W Si Si W Si Si W Si Si W Si Si W Si Si W Si Si W Si Si W Si Si W Si Si W Si Si W Si Si W Si Si W Si Si W Si Si W Si Si W Si Si W Si Si W Si Si W Si Si La Zn La Zn La Zn La Zn La Zn La Zn La Zn La Zn La Zn La Zn La Zn La Zn La Zn La Zn La Zn La Zn La Zn La Zn", "substrate_atoms": 72, "positions_from_the_learned_potential_A": [[1.14, 1.96, 6.87], [-1.13, 3.28, 6.71], [3.41, 0.64, 6.71], [4.51, 0.0, 9.06], [2.26, 1.31, 8.99], [0.02, 2.61, 8.99], [1.14, 1.96, 11.27], [-1.12, 3.27, 11.27], [3.39, 0.65, 11.27], [0.05, 7.83, 13.52], [2.26, 1.31, 13.52], [0.02, 2.61, 13.51], [1.15, 1.96, 15.74], [-1.1, 3.25, 15.79], [3.41, 0.64, 15.82], [-4.42, 7.82, 17.9], [2.26, 1.36, 17.99], [0.04, 2.59, 18.2], [-1.09, 5.88, 6.87], [-3.37, 7.2, 6.71], [1.18, 4.56, 6.71], [2.28, 3.92, 9.06], [0.03, 5.22, 8.99], [-2.21, 6.53, 8.99], [-1.09, 5.88, 11.27], [-3.35, 7.19, 11.27], [1.16, 4.57, 11.27], [2.28, 3.92, 13.51], [0.02, 5.23, 13.51], [-2.21, 6.52, 13.51], [-1.09, 5.88, 15.74], [-3.34, 7.18, 15.76], [1.15, 4.57, 15.76], [6.77, 3.88, 17.92], [-0.02, 5.17, 17.99], [-2.23, 6.43, 17.99], [5.65, 1.96, 6.87], [3.37, 3.28, 6.71], [7.92, 0.64, 6.71], [0.0, 0.0, 9.06], [6.77, 1.31, 8.99], [4.52, 2.61, 8.99], [5.65, 1.96, 11.27], [3.39, 3.27, 11.27], [7.9, 0.65, 11.27], [4.55, 7.83, 13.51], [6.76, 1.31, 13.51], [4.53, 2.6, 13.51], [5.64, 1.94, 15.75], [3.39, 3.27, 15.75], [7.91, 0.65, 15.75], [0.05, 7.83, 18.11], [6.81, 1.3, 17.96], [4.49, 2.66, 17.97], [3.42, 5.88, 6.87], [1.14, 7.2, 6.71], [5.69, 4.56, 6.71], [-2.23, 3.92, 9.06], [4.54, 5.22, 8.99], [2.29, 6.53, 8.99], [3.42, 5.88, 11.27], [1.16, 7.19, 11.27], [5.67, 4.57, 11.27], [6.78, 3.91, 13.52], [4.53, 5.22, 13.51], [2.29, 6.53, 13.52], [3.41, 5.88, 15.73], [1.15, 7.19, 15.83], [5.65, 4.57, 15.79], [2.25, 3.94, 17.9], [4.51, 5.23, 18.16], [2.37, 6.56, 18.0], [4.53, 5.18, 31.69], [3.01, 2.58, 30.75], [1.52, 5.2, 29.64], [4.53, 5.21, 28.62], [3.0, 2.59, 27.47], [1.52, 5.21, 26.43], [4.53, 5.21, 25.34], [2.85, 2.85, 24.04], [1.37, 5.56, 23.19], [4.54, 5.24, 22.33], [2.78, 2.85, 20.69], [1.32, 5.7, 20.03], [0.03, 7.79, 31.69], [-1.48, 5.19, 30.75], [-2.97, 7.81, 29.64], [0.03, 7.82, 28.62], [-1.49, 5.21, 27.47], [-2.97, 7.82, 26.43], [0.03, 7.82, 25.34], [-1.61, 4.97, 24.07], [-2.59, 7.81, 23.18], [4.52, 0.03, 21.08], [-1.54, 4.89, 20.72], [-2.43, 7.79, 20.02], [0.0, 2.57, 31.69], [3.04, 7.8, 30.75], [6.02, 2.59, 29.64], [0.0, 2.6, 28.62], [3.03, 7.82, 27.47], [6.01, 2.6, 26.43], [0.0, 2.6, 25.34], [7.81, 0.01, 24.03], [5.82, 2.31, 23.2], [0.03, 2.61, 22.4], [7.85, 0.12, 20.67], [5.74, 2.21, 20.04]], "relaxed_positions_A": [[1.14, 1.96, 6.87], [-1.13, 3.28, 6.71], [3.41, 0.64, 6.71], [4.51, 0.0, 9.06], [2.26, 1.31, 8.99], [0.02, 2.61, 8.99], [1.14, 1.96, 11.27], [-1.12, 3.27, 11.27], [3.39, 0.65, 11.27], [0.04, 7.83, 13.53], [2.26, 1.31, 13.54], [0.02, 2.61, 13.52], [1.15, 1.96, 15.77], [-1.11, 3.26, 15.81], [3.4, 0.64, 15.86], [-4.42, 7.82, 17.96], [2.25, 1.38, 18.06], [0.04, 2.6, 18.14], [-1.09, 5.88, 6.87], [-3.37, 7.2, 6.71], [1.18, 4.56, 6.71], [2.28, 3.92, 9.06], [0.03, 5.22, 8.99], [-2.21, 6.53, 8.99], [-1.09, 5.88, 11.27], [-3.35, 7.19, 11.27], [1.16, 4.57, 11.27], [2.28, 3.92, 13.52], [0.02, 5.23, 13.53], [-2.21, 6.53, 13.53], [-1.09, 5.88, 15.78], [-3.33, 7.18, 15.81], [1.15, 4.58, 15.81], [6.76, 3.87, 17.96], [-0.05, 5.15, 18.08], [-2.24, 6.42, 18.08], [5.65, 1.96, 6.87], [3.37, 3.28, 6.71], [7.92, 0.64, 6.71], [0.0, 0.0, 9.06], [6.77, 1.31, 8.99], [4.52, 2.61, 8.99], [5.65, 1.96, 11.27], [3.39, 3.27, 11.27], [7.9, 0.65, 11.27], [4.56, 7.83, 13.52], [6.76, 1.31, 13.53], [4.53, 2.6, 13.53], [5.64, 1.94, 15.78], [3.39, 3.28, 15.79], [7.91, 0.66, 15.79], [0.05, 7.85, 18.16], [6.82, 1.3, 18.03], [4.49, 2.65, 18.03], [3.42, 5.88, 6.87], [1.14, 7.2, 6.71], [5.69, 4.56, 6.71], [-2.23, 3.92, 9.06], [4.54, 5.22, 8.99], [2.29, 6.53, 8.99], [3.42, 5.88, 11.27], [1.16, 7.19, 11.27], [5.67, 4.57, 11.27], [6.78, 3.92, 13.53], [4.53, 5.23, 13.52], [2.29, 6.53, 13.54], [3.41, 5.89, 15.77], [1.15, 7.19, 15.86], [5.65, 4.57, 15.81], [2.24, 3.95, 17.96], [4.52, 5.24, 18.14], [2.37, 6.55, 18.06], [4.54, 5.19, 31.78], [3.02, 2.59, 30.84], [1.54, 5.21, 29.73], [4.54, 5.22, 28.71], [3.02, 2.61, 27.56], [1.53, 5.22, 26.52], [4.54, 5.22, 25.43], [2.93, 2.8, 24.25], [1.45, 5.42, 23.26], [4.53, 5.24, 22.41], [2.86, 2.9, 20.74], [1.25, 5.72, 20.07], [0.05, 7.81, 31.78], [-1.47, 5.2, 30.84], [-2.96, 7.82, 29.73], [0.05, 7.83, 28.71], [-1.48, 5.22, 27.56], [-2.96, 7.83, 26.52], [0.05, 7.83, 25.43], [-1.56, 5.06, 24.27], [-2.75, 7.84, 23.26], [4.52, 0.01, 21.05], [-1.63, 4.95, 20.83], [-2.39, 7.83, 20.07], [0.02, 2.58, 31.78], [3.05, 7.81, 30.84], [6.03, 2.6, 29.73], [0.02, 2.61, 28.71], [3.05, 7.83, 27.56], [6.03, 2.61, 26.52], [0.02, 2.61, 25.43], [7.72, 0.01, 24.25], [5.92, 2.44, 23.24], [0.04, 2.62, 22.41], [7.84, 0.02, 20.74], [5.75, 2.14, 20.08]], "largest_force_eV_per_A": 0.037}, "run_times": ["structure search with the learned potential PET-MAD and D3 (108 atoms): 171 s on 16 vCPUs (AMD EPYC).", "r²SCAN+rVV10 relaxation of a slab in our DFT code, 5 runs (36 to 108 atoms): 76 to 504 s each on 16 vCPUs (AMD EPYC, Intel Xeon).", "r²SCAN+rVV10 single point of a slab in our DFT code, 5 runs (36 to 108 atoms): 78 to 267 s each on 16 vCPUs (Intel Xeon)."]}